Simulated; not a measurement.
{"formula": "BaSr3Zn3", "space_group": "R-3m", "property": "magnetic ground state among collinear orders", "method": {"name": "r²SCAN", "program": "dft", "known_error": "On metals with no moment on V to Ni or in an f shell in our tests, it told rightly whether a magnet has a net moment or is an antiferromagnet in 4 of 7, gave moments to 7 of 18 that have no magnetic order, and made weak magnets' moments several times too large. Its competing phases and elements may have used any of our builds. Put on one zero, their energies agreed within 0.13 meV per atom in nine of ten, but about one magnetic run in fifty ended in another state."}, "notes": ["The moments are spins alone, and a site's is that within a sphere whose radius is about 0.4 of its atom's shortest bond.", "The polarisation is averaged over about 0.1 eV.", "r²SCAN can give a metal moments that are too large, or that the real one lacks, and can choose the wrong order."], "caution": "Some of these results are doubtful; see the notes after them.", "structure": {"cell": {"a": 8.956, "c": 24.434}, "sites": [["Ba", "6c", 0, 0, 0.102], ["Sr", "18h", 0.1654, 0.8346, 0.4159], ["Zn", "18h", 0.1722, 0.8278, 0.6669]], "relaxed_in": "r²SCAN", "starting_structure": "a calculated one from the Alexandria database"}, "values": {"magnetic_order": "ferromagnetic", "kind_of_order_is_decided_in_this_method": false, "net_moment_μB_per_formula_unit": 0.39, "magnetisation_T": 0.016, "site_moments_μB": {"Ba": 0.05}, "spin_polarisation_at_fermi_level_percent": 10, "list_of_orders": [{"order": "parallel spins", "energy_meV_per_magnetic_atom": 0}, {"order": "no moments", "energy_meV_per_magnetic_atom": 51}]}, "ground_state": {"method": "r²SCAN", "program": "dft", "energy_above_hull_meV_per_atom": 66}, "notes_on_the_results": {"notes": ["By their coarse meshes of k-points, the list's energies can be several meV off.", "The magnetic order is undecided, since no order with opposed spins was tried. The values are for parallel spins.", "This is the lowest state found from two collinear starts. The list's distances and energies, per Ba, are from rougher runs with fewer k-points, on the structure relaxed from parallel spins. With the two compared states relaxed and with the full k-points, the best other state lies 41 meV per Ba higher. Most of the moment lies outside the spheres of the atoms that count as magnetic, so these energies aren't couplings between those atoms' spins."]}}